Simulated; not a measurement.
{"formula": "Pb2UO2(TeO3)3", "space_group": "P2_1/c", "property": "band gap", "method": {"name": "HSE06, without phonons or spin–orbit coupling, but for the values that name the coupling", "program": "dft", "known_error": ""}, "notes": ["Coordinates of k are in the reciprocal axes of the conventional cell."], "caution": "The crystal's structure or ground state is in some doubt; see the notes after the results.", "structure": {"cell": {"a": 7.05, "b": 13.52, "c": 13.414, "beta": 120.1}, "sites": [["Pb", "4e", 0.1537, 0.0556, 0.4331], ["Pb", "4e", 0.1967, 0.0068, 0.9387], ["U", "4e", 0.1332, 0.2191, 0.7423], ["Te", "4e", 0.1682, 0.7419, 0.5733], ["Te", "4e", 0.4821, 0.5179, 0.7588], ["Te", "4e", 0.4803, 0.7371, 0.4128], ["O", "4e", 0.0098, 0.0972, 0.7296], ["O", "4e", 0.058, 0.7224, 0.1748], ["O", "4e", 0.079, 0.6079, 0.5522], ["O", "4e", 0.0846, 0.1987, 0.5498], ["O", "4e", 0.2072, 0.7117, 0.4067], ["O", "4e", 0.2572, 0.1591, 0.2606], ["O", "4e", 0.2495, 0.5245, 0.1156], ["O", "4e", 0.3506, 0.1769, 0.9402], ["O", "4e", 0.4378, 0.1482, 0.7552], ["O", "4e", 0.4992, 0.6309, 0.9573], ["O", "4e", 0.5011, 0.0341, 0.1333]], "relaxed_in": "r²SCAN", "starting_structure": "a measured one from the Crystallography Open Database"}, "values": {"band_gap_eV": 3.43, "gap_type": "direct", "valence_top_at": "zone-boundary point k = (0, 0, 0.5)", "conduction_bottom_at": "zone-boundary point k = (0, 0, 0.5)", "least_direct_gap_eV": 3.43, "band_gap_with_spin_orbit_eV": 3.23}, "ground_state": {"method": "r²SCAN", "program": "dft", "energy_above_hull_meV_per_atom": 0, "band_gap_eV": 2.03, "band_gap_with_spin_orbit_eV": 1.83, "magnetic_order": "none"}, "notes_on_the_results": {"notes": ["The conduction bands are as low at the zone-boundary point k = (0, 0.5, 0), to within 0.01 eV.", "A uranyl group also absorbs light from about 2.5 eV (Skrodzki et al., 2018, Sci. Rep. 8, 11629), by an excitation within the group, which a band gap leaves out.", "HSE06 with spin–orbit coupling gave no result. By the plan of the DFT code, the quick way to the hybrid's levels with spin–orbit coupling needs more memory than this cell's run had here, and no run with more gave a result. Another build or program may need far less.", "The gap with spin–orbit coupling is HSE06's, less the 0.20 eV that the coupling takes from the gap in r²SCAN on this structure.", "The remaining notes are on the crystal's structure and ground state.", "The ground state's band edges weren't searched for again with spin–orbit coupling, so its gap with that may be too wide."]}, "run_times": {"this_property": ["HSE06 single point with band energies, 2 runs (68 atoms): 8.3 min (4 k-points, bands at 4 k-points) and 22 min (6 k-points, bands at 8 k-points) on 32 vCPUs (Intel Xeon).", "The DFT code, check of an input that wasn't run, unfinished: 2.2 min on 32 vCPUs (Intel Xeon).", "r²SCAN+SOC single point with band energies (68 atoms, 8 k-points, with a search for the band edges over many further k-points): 2.8 min on 16 vCPUs (Intel Xeon).", "Together these used 18 vCPU-hours.", "Of these, the runs added for a study of the band edges with spin–orbit coupling (methods run: r²SCAN+SOC) used 45 vCPU-minutes.", "A calculation may also rest on runs that weren't added for it."]}}